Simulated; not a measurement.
{"formula": "Ce5Ge3C", "space_group": "Pm", "property": "electric field gradients and quadrupole couplings", "method": {"name": "r²SCAN", "program": "dft", "known_error": "In our tests on 74 crystals, none a known magnet or with a U, 83 quadrupole couplings lay typically 10% from the measured ones, but small ones can be far off, and in four salts with nearly degenerate d orbitals Fe's Mössbauer splittings were mostly 1.6 to 3 times too large."}, "notes": ["The gradients are for atoms at rest. Vzz is the tensor's principal value of largest size. A coupling is the size of eQVzz/h, for the isotope's tabulated quadrupole moment Q (Stone, IAEA, INDC(NDS)-0833, 2021). A site's number counts its element's sites in the structure's order.", "Spin–orbit coupling is left out, which can move the gradients at and beside Ce. In our tests it moved some heavy elements' by next to nothing, and Bi's in Bi₂Se₃ by over half.", "The gradients are those of the magnetic state, whose order, uneven filling of the orbitals or slight distortion can give a site a gradient or an asymmetry that the structure's symmetry forbids. Where it makes a site's atoms differ, the largest is given. An NQR line leaves out the hyperfine field of that order, which would split it.", "The remaining notes are on the crystal's structure and ground state.", "r²SCAN leaves the 4f electron of trivalent Ce at the Fermi level, which can make an insulator a metal. A partly filled 4f shell has several states in r²SCAN, and a calculation can end in one that is up to 0.1 eV per atom above the lowest.", "r²SCAN can give a metal moments that are too large, or that the real one lacks, and can choose the wrong order."], "caution": "Some of these results are doubtful; see the notes after them.", "structure": {"cell": {"a": 8.845, "b": 6.38, "c": 8.847, "beta": 119.94}, "sites": [["Ce", "1a", 0, 0, 0], ["Ce", "1a", 0.2188, 0, 0.4492], ["Ce", "1a", 0.4495, 0, 0.2256], ["Ce", "1b", 0.2213, 0.5, 0.9964], ["Ce", "1b", 0.4443, 0.5, 0.4488], ["Ce", "1b", 0.9925, 0.5, 0.2191], ["Ce", "2c", 0.5536, 0.2763, 0.8883], ["Ce", "2c", 0.8861, 0.2247, 0.5554], ["Ge", "1a", 0.2302, 0, 0.8313], ["Ge", "1a", 0.6121, 0, 0.6267], ["Ge", "1a", 0.8174, 0, 0.2082], ["Ge", "1b", 0.2072, 0.5, 0.6121], ["Ge", "1b", 0.622, 0.5, 0.2331], ["Ge", "1b", 0.8281, 0.5, 0.8182], ["C", "2c", 0.215, 0.2483, 0.2171]], "relaxed_in": "r²SCAN", "starting_structure": "a calculated one from the Materials Project"}, "values": {"sites": {"Ce1": {"Vzz_1e21_V_per_m2": null}, "Ce2": {"Vzz_1e21_V_per_m2": null}, "Ce3": {"Vzz_1e21_V_per_m2": null}, "Ce4": {"Vzz_1e21_V_per_m2": null}, "Ce5": {"Vzz_1e21_V_per_m2": null}, "Ce6": {"Vzz_1e21_V_per_m2": null}, "Ce7": {"Vzz_1e21_V_per_m2": null}, "Ce8": {"Vzz_1e21_V_per_m2": null}, "Ge1": {"Vzz_1e21_V_per_m2": 5.26, "asymmetry": 0.77, "Vzz_axis": "along b", "isotope": "73Ge", "quadrupole_coupling_size_MHz": 24.9, "highest_NQR_line_MHz": 3.95}, "Ge2": {"Vzz_1e21_V_per_m2": 5.29, "asymmetry": 0.8, "Vzz_axis": "along b", "isotope": "73Ge", "quadrupole_coupling_size_MHz": 25.1, "highest_NQR_line_MHz": 3.95}, "Ge3": {"Vzz_1e21_V_per_m2": 5.24, "asymmetry": 0.69, "Vzz_axis": "along b", "isotope": "73Ge", "quadrupole_coupling_size_MHz": 24.8, "highest_NQR_line_MHz": 3.98}, "Ge4": {"Vzz_1e21_V_per_m2": 5.22, "asymmetry": 0.69, "Vzz_axis": "along b", "isotope": "73Ge", "quadrupole_coupling_size_MHz": 24.8, "highest_NQR_line_MHz": 3.96}, "Ge5": {"Vzz_1e21_V_per_m2": 4.9, "asymmetry": 0.78, "Vzz_axis": "along b", "isotope": "73Ge", "quadrupole_coupling_size_MHz": 23.2, "highest_NQR_line_MHz": 3.67}, "Ge6": {"Vzz_1e21_V_per_m2": 5.61, "asymmetry": 0.73, "Vzz_axis": "along b", "isotope": "73Ge", "quadrupole_coupling_size_MHz": 26.6, "highest_NQR_line_MHz": 4.23}, "C": {"Vzz_1e21_V_per_m2": -0.44, "asymmetry": 0.21}}}, "ground_state": {"method": "r²SCAN", "program": "dft", "energy_above_hull_meV_per_atom": 38, "magnetic_order": "ferromagnetic"}, "notes_on_the_results": {"notes": ["In 10²¹ V/m², Vzz comes out as −8.39 (asymmetry 0.47) at Ce1, −9.6 (asymmetry 0.17) at Ce2, −8.46 (asymmetry 0.50) at Ce3, −9.5 (asymmetry 0.36) at Ce4, −9.0 (asymmetry 0.13) at Ce5, −9.85 (asymmetry 0.32) at Ce6, +12.7 (asymmetry 0.01) at Ce7 and +12.4 (asymmetry 0.05) at Ce8. That isn't given as a value, since the f shell may be partly filled, and this calculation can't be relied on for which of its orbitals are filled.", "At Ge4, a coarser mesh of k-points changes the gradient by 6%.", "At Ge5, a coarser mesh of k-points changes the gradient by 8%.", "At C, a coarser mesh of k-points may change the gradient by up to a quarter, or by 0.04 × 10²¹ V/m² where it is small.", "Where the asymmetry is near 1, Vzz's sign and axis say little.", "The remaining notes are on the crystal's structure and ground state.", "The crystal's relaxation began in space group P6_3/mcm with 18 atoms in the primitive cell, and didn't keep that symmetry."]}, "run_times": {"this_property": ["r²SCAN single point with electric field gradients, with its SCF unconverged, 3 runs (18 atoms, spin-polarised): from 19 min (252 k-points) to 53 min (420 k-points) on 16 vCPUs (AMD EPYC), summing to 91 min.", "r²SCAN single point with electric field gradients, 2 runs (18 atoms, spin-polarised): 19 min (252 k-points) and 53 min (420 k-points) on 32 vCPUs (AMD EPYC).", "r²SCAN single point, with its SCF unconverged (18 atoms, 192 k-points, spin-polarised): 13 min on 16 vCPUs (AMD EPYC).", "r²SCAN single point (18 atoms, 192 k-points, spin-polarised): 26 min on 32 vCPUs (Intel Xeon).", "Together these used 80 vCPU-hours."]}}